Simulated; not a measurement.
{"formula": "Ti3W(PO4)6", "space_group": "R3", "property": "point defect", "of": {"defect": "O vacancy", "site": ["O", "9b", 0.0159, 0.8235, 0.0522]}, "method": {"name": "HSE06 supercell at one k-point, with the atoms held where r²SCAN left them after a search in PBEsol, and corrected for its size", "program": "VASP 6.6.1, with our DFT code for the band gap and the permittivities, and pydefect 0.10.1 for the correction", "known_error": "Seven anion vacancies' levels were 0.5 eV from measured ones on average."}, "notes": ["Only the nearest neighbours are listed, so longer bonds may be left out.", "The remaining notes are on the crystal's structure and ground state.", "The gap in r²SCAN is typically 20 to 30% too narrow, by our tests."], "caution": "Some of these results are doubtful; see the notes after them.", "structure": {"cell": {"a": 8.517, "c": 21.923}, "sites": [["Ti", "3a", 0, 0, 0], ["Ti", "3a", 0, 0, 0.2187], ["Ti", "3a", 0, 0, 0.5019], ["W", "3a", 0, 0, 0.7184], ["P", "9b", 0.0005, 0.7229, 0.1106], ["P", "9b", 0.0009, 0.2849, 0.6078], ["O", "9b", 0.0159, 0.8235, 0.0522], ["O", "9b", 0.0147, 0.8263, 0.7671], ["O", "9b", 0.0477, 0.2029, 0.5546], ["O", "9b", 0.0569, 0.2095, 0.267], ["O", "9b", 0.1528, 0.4776, 0.6178], ["O", "9b", 0.1607, 0.478, 0.3336], ["O", "9b", 0.1711, 0.7119, 0.1207], ["O", "9b", 0.1809, 0.7215, 0.8319]], "relaxed_in": "r²SCAN", "starting_structure": "a calculated one from the Materials Project"}, "values": {"host_band_gap_eV": 3.93, "stable_charges": [2, 1, 0], "further_charges_may_be_stable": true, "transition_levels": [{"charges": "+2/+1", "above_valence_band_eV": 2.86, "below_conduction_band_eV": 1.07}, {"charges": "+1/0", "above_valence_band_eV": 3.06, "below_conduction_band_eV": 0.87}]}, "ground_state": {"method": "r²SCAN", "program": "our DFT code", "energy_above_hull_meV_per_atom": 2, "magnetic_order": "none"}, "notes_on_the_results": {"notes": ["Charges from +2 to 0 were calculated, in a supercell of 102 atoms whose images lie 8.8 Å apart. There, at one mean-value k-point, away from Γ, VASP relaxed eight defect structures with PBEsol, and then, with r²SCAN, the best at each charge that the defect held. A relaxation stops, often at its first step in the second functional, once it is predicted to gain under 4 meV more in the first or 8 meV in the second, and that gain is counted. One that runs out of steps may have up to 50 meV left. The size correction (after Kumagai and Oba) uses a static permittivity of 12.8 to 13.5 by axis. Of three sites it is on the one that is lowest at a charge of +2, by 1.18 and 1.25 eV in PBEsol. Its other charges were started only there, and on another site its levels may differ. Of the eight sites that O has, only three were calculated.", "VASP then ran HSE06 on three of the defect's structures and on the perfect cell, with the atoms held. Those are the states that were stable in r²SCAN or might become so, and the hybrid hasn't tested any other charge. The valence-band top is the perfect cell's highest level, moved by r²SCAN's step from its k-point to the true top, and the gap of 3.9 eV is HSE06's by our DFT code. These values leave out spin–orbit coupling, which narrows the ground state's gap by 0.09 eV.", "As the Fermi level rises through the gap, the defect's charge goes from +2 to +1, then 0. (+2/+1) lies 2.86 eV above the valence-band top and 1.07 eV below the conduction-band bottom. (+1/0) lies 3.06 eV above the valence-band top and 0.87 eV below the conduction-band bottom. No negative state was found to be stable in the gap.", "Counting from the valence-band top, the study from r²SCAN's energies, in the same gap, has (+2/+1) at 2.68 eV; (+1/0) unsettled at 3.06 eV. That study's energy at a charge of +1 isn't plain r²SCAN's, whose self-interaction tends to spread a carrier. The trapped electron's energy is taken from its orbital, as calculated in the same structure without that carrier.", "At a charge of +2, one P atom nearby moves 1.3 Å away from the site, and then has 4 O at 1.48 to 1.66 Å. At a charge of +1, with one unpaired electron and 85% of the atoms' spin on one W, one P atom nearby moves 1.3 Å away from the site, and then has 4 O at 1.49 to 1.68 Å. At a charge of 0, its nearest P (at first 1.51 Å away) moves about 0.3 Å inwards.", "With self-interaction taken out, the study in r²SCAN traps an electron 1.25 eV from the conduction-band bottom, at a charge of +1. Methods can differ by half an eV or more on such a carrier, even on one structure.", "No run was made at a negative charge, since the search stops where PBEsol shows no level of the defect's own for more electrons, so such a state isn't ruled out.", "The charge +1 is stable by only 0.10 eV, which is within this method's error, so it may not be stable at all. In such a compound of Ti and W, HSE06's gap may be too wide as well as too narrow, and the levels' depths err with it."]}, "run_times": {"this_property": ["Our DFT code, r²SCAN single point (34 atoms, 3×3×3 k-mesh): 19 s on 4 vCPUs (AMD EPYC).", "Our DFT code, HSE06 single point with band energies (34 atoms, 3×3×3 k-mesh, bands at 3 k-points): 3.2 min on 16 vCPUs (AMD EPYC).", "Our DFT code, r²SCAN single point with band energies (34 atoms, 50 k-points, bands at 4 k-points): 11 s on 16 vCPUs (AMD EPYC).", "Our DFT code, r²SCAN DFPT Γ-point phonons, permittivity and Born charges with their ground state (34 atoms, 50 k-points, further k-points of its own for the field's response): 2.6 min on 16 vCPUs (AMD EPYC).", "pydefect, finite-size charge corrections, 14 runs: 1 to 4 s each on 4 vCPUs, summing to 33 s.", "Its runs, timed or not, include those on the perfect crystal, and the semilocal search for the defect's structures."]}}